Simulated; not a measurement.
{"fragment": "Al(CH3CH(CH2)CH3)3", "formula": "AlC12H27", "abbreviations": {"CH3CH(CH2)CH3": "isobutyl, C4H9"}, "face": "Al₃Sc(111)", "about": "Part of a network of reactions for the thermal atomic layer deposition of Al3Sc on itself. The slab was cut from the crystal at rev-vdW-DF2's lattice (a = 4.094 Å), and is 7.3 Å thick, with its lowest 50% of atoms held and Al and Sc outermost. In rev-vdW-DF2 it had the lowest surface energy of 9 endings of 5 low-index faces that aren't polar, each in its smallest cell, at chemical potentials midway between those of the film's equilibria with its two neighbouring solids. In rev-vdW-DF2's tests of this slab with Cl, CO and an adatom, a finer k-mesh than the energies' moved an energy of adsorption by up to 0.03 eV (2.3%), a wider cell (where the site was the same) by 0.04 eV (2.8%), and more held layers by 0.11 eV (7.6%), where the percentages are of those energies' mean size.", "method": "Plane-wave PAW DFT. rev-vdW-DF2 made the structures and vibrations, from starts that learned potentials proposed, and r²SCAN+rVV10, optB88-vdW and RPBE are single points on those structures. optB88-vdW is close kin to rev-vdW-DF2, so their agreement shows little, and RPBE has no dispersion, so it binds large fragments too weakly. A star marks what is adsorbed. Each fragment is alone in its cell on a clean face, where a film that grows is crowded and rough. Energies are electronic, with no zero-point energy unless they say so. The slab is Al84Sc28, with its lowest 56 atoms held, in a cell of 2.03 nm² by 25 Å, with a dipole correction. Its k-mesh is 2×2 shifted for structures and 2×2 shifted for energies, which are extrapolated from a Gaussian smearing of 0.2 eV. Each energy had a search for lower electronic states. rev-vdW-DF2's also tested for a magnet, and the other methods have spin only where it found one. Free molecules and solids were relaxed in rev-vdW-DF2 too, in cells and meshes of their own, and each method has one cutoff for them and the slab. Atoms count as bonded within 1.22 times the sum of their covalent radii plus 0.1 Å, and hollows of different stacking aren't told apart. Wavenumbers are with the slab held still, so by the reduced mass the stretch of a bond to one of its atoms is too low, by up to about half where that atom is much the lighter.", "search": "The learned potential PET-MAD relaxed 112 starts, which were made by bringing the free molecule down onto the face, and as that could put its centre on the slab, 72 more that were docked. It then tried 96 changes to the lowest. Another learned potential relaxed 144 more starts. DFT relaxed 4 of the proposed structures.", "known_errors": ["Against 9 binding energies of H, O and small molecules on Ru, Rh and Ir, derived from measurements, the mean absolute error was 0.33 eV (29% of the mean size) in rev-vdW-DF2, 0.49 (43%) in r²SCAN+rVV10, 0.33 (29%) in optB88-vdW and 0.29 (25%) in RPBE. In rev-vdW-DF2, all of them were too strong. RPBE's error is mostly that of NH₃ and two alkanes, which it binds too weakly or not at all. In rev-vdW-DF2, 7 differences between them of over 0.2 eV (0.61 on average) were 25% off, and 100% had the right sign. So rev-vdW-DF2 missed our pass mark (0.2 eV and 25%, with differences under 50% off and 85% right in sign). Trends between faces are barely tested. No measured case had a halogen, a precursor or a large ligand, or was on Mo or a compound.", "In all 26 whole reactions that were checked against tabulated enthalpies (of metal halides, carbonyls and RuO₄), all four methods put the way from the gaseous precursor to the film too far uphill, by a mean 1.6 to 1.9 eV a molecule (47% to 57% of the mean size). Their spread doesn't show this error, and how it's shared among the steps is unknown.", "A random 75 early fragments were searched again, about three times as hard and from another seed. In rev-vdW-DF2 that found a state over 0.1 eV lower (3% of a mean formation energy) in 6 of them, by at most 0.8 eV. The larger ones among them had had about 50 to 65 starts on PET-MAD, where later ones have 112."], "adsorption_energy_eV": {"reaction": "Al(CH3CH(CH2)CH3)3(g) → Al(CH3CH(CH2)CH3)3*", "rev-vdW-DF2": -1.57, "r²SCAN+rVV10": -1.59, "optB88-vdW": -1.68, "RPBE": 0.37, "range": "2.05 eV, 157% of their mean size (0.11 eV without RPBE)", "signs": "differ, but only by RPBE's"}, "formation_energy_eV": {"reaction": "Al(solid) + 12 CH4(g) → Al(CH3CH(CH2)CH3)3* + 10.5 H2(g)", "rev-vdW-DF2": 6.23, "r²SCAN+rVV10": 7.18, "optB88-vdW": 5.89, "RPBE": 10.02, "range": "4.13 eV, 56% of their mean size (1.29 eV without RPBE)", "signs": "agree"}, "desorption": {"about": "Whole, by detailed balance with an ideal gas, assuming that every collision sticks with no barrier, on 15 sites a nm². It may react sooner. The adsorbate's atoms vibrate harmonically on a rigid slab, with imaginary modes and those under 50 cm⁻¹ raised to that, which understates the entropy of what is loosely bound.", "°C": [200, 300, 400], "rev-vdW-DF2_zero_point_change_on_adsorbing_eV": -0.03, "free_energy_of_adsorption_at_10_Pa_eV": {"rev-vdW-DF2": [-0.11, 0.2, 0.5], "r²SCAN+rVV10": [-0.13, 0.17, 0.47], "optB88-vdW": [-0.22, 0.08, 0.38]}, "log10_rate_constant_per_s": {"rev-vdW-DF2": [2.6, 5.4, 7.4], "r²SCAN+rVV10": [2.4, 5.2, 7.2], "optB88-vdW": [1.4, 4.4, 6.5], "range": [1.2, 1.0, 0.9]}, "unbound_at_this_structure_or_too_weakly_bound_for_a_rate_in": ["RPBE"]}, "in_rev-vdW-DF2": {"bonded": "Al to 1 Al and 1 Sc; C to 1 Sc; H to 1 Sc", "bonds_to_the_slab_Å": {"Al1–Al(s)": [2.81], "Al1–Sc(s)": [3.19], "C28–Sc(s)": [2.46], "H29–Sc(s)": [2.12]}, "own_bonds_Å": {"Al1–C2": 2.01, "C2–C5": 1.54, "C5–C7": 1.53, "C5–C11": 1.53, "Al1–C15": 2.01, "C15–C18": 1.54, "C18–C20": 1.53, "C18–C24": 1.53, "Al1–C28": 2.06, "C28–C31": 1.55, "C31–C33": 1.53, "C31–C37": 1.53}, "bader_charge_e": -0.33, "bader_charges_e": {"Al1": 2.07, "C2": -0.65, "C5": 0.08, "C7": 0.01, "C11": 0.03, "C15": -0.64, "C18": 0.09, "C20": 0.02, "C24": -0.03, "C28": -0.72, "C31": 0.09, "C33": 0.02, "C37": 0.02}, "work_function_eV": {"clean": 4.43, "with_it": 4.13}, "d_band_centre_of_the_bonded_atoms_when_clean_eV": 1.96, "largest_move_of_a_slab_atom_Å": 0.27, "wavenumbers_cm-1": "35 37 51 55 62 63 73 83 88 91 103 109 116 137 152 174 207 227 239 242 245 261 281 286 310 342 352 362 383 387 404 422 436 538 552 588 608 623 648 799 806 809 875 899 913 922 933 934 934 938 939 987 1004 1016 1037 1045 1055 1121 1133 1143 1145 1148 1152 1185 1187 1232 1281 1287 1290 1295 1301 1311 1312 1321 1348 1355 1356 1368 1377 1387 1411 1411 1428 1430 1435 1436 1441 1442 1443 1450 1451 1458 1459 2637 2739 2743 2784 2816 2865 2871 2883 2883 2894 2903 2909 2920 2921 2926 2927 2942 2980 2982 2984 2988 2988 2991 2997 3002 3008 3017", "poses_and_their_eV_above_it_on_the_structures_mesh": [["Al to 1 Al and 1 Sc; C to 1 Sc; H to 1 Sc", 0.0], ["Al to 1 Al and 1 Sc; C to 1 Sc; H to 1 Sc (×2)", 0.01], ["Al to 1 Al and 1 Sc; C to 1 Sc; H to 1 Sc (×2)", 0.1], ["Al to 1 Al and 1 Sc; C to 1 Sc; H to 1 Sc (×2)", 0.13]], "structure_Å": "Al1 0.00 0.00 2.56; C2 1.00 -1.54 3.36; H3 1.10 -1.31 4.44; H4 2.03 -1.46 2.97; C5 0.52 -3.00 3.21; H6 -0.03 -3.10 2.24; C7 1.68 -3.98 3.15; H8 2.40 -3.69 2.34; H9 2.27 -3.96 4.08; H10 1.35 -5.02 2.97; C11 -0.47 -3.40 4.30; H12 -0.86 -4.41 4.14; H13 0.01 -3.37 5.29; H14 -1.33 -2.71 4.34; C15 0.65 1.75 3.32; H16 0.52 2.59 2.62; H17 -0.05 1.97 4.15; C18 2.08 1.77 3.90; H19 2.17 0.96 4.64; C20 2.35 3.10 4.63; H21 2.28 3.94 3.92; H22 1.62 3.27 5.43; H23 3.36 3.11 5.08; C24 3.17 1.54 2.85; H25 3.18 2.41 2.15; H26 3.02 0.59 2.30; H27 4.17 1.50 3.31; C28 -2.04 -0.28 2.53; H29 -2.65 0.44 1.92; H30 -2.27 -1.31 2.15; C31 -2.68 -0.15 3.94; H32 -1.95 -0.48 4.70; C33 -3.05 1.31 4.23; H34 -3.83 1.65 3.53; H35 -2.18 1.99 4.11; H36 -3.43 1.43 5.25; C37 -3.92 -1.04 4.06; H38 -3.68 -2.10 3.88; H39 -4.68 -0.74 3.31; H40 -4.38 -0.95 5.06; Sc(s) -1.98 -0.37 0.08; Al(s) 0.76 0.56 -0.09"}, "run_times": ["a search for a fragment's poses with the learned potential PET-MAD (152 atoms): 2,147 s on 16 vCPUs (Intel Xeon).", "relaxations with a learned potential, and not DFT (152 atoms): 39 s on one shared H100.", "rev-vdW-DF2 relaxation of a slab, 5 runs (112 to 152 atoms): 53 to 819 s each on 16 vCPUs (AMD EPYC, Intel Xeon).", "rev-vdW-DF2 single point on a slab, with a search for lower electronic states, 3 runs (112 to 152 atoms): 30 to 324 s each on 16 vCPUs (AMD EPYC).", "r²SCAN+rVV10 single point on a slab, with a search for lower electronic states, 2 runs (112 to 152 atoms): 126 to 135 s each on 16 vCPUs (AMD EPYC).", "optB88-vdW single point on a slab, with a search for lower electronic states, 2 runs (112 to 152 atoms): 43 to 135 s each on 16 vCPUs (AMD EPYC, Intel Xeon).", "RPBE single point on a slab, with a search for lower electronic states, 2 runs (112 to 152 atoms): 28 to 31 s each on 16 vCPUs (AMD EPYC).", "rev-vdW-DF2 force constants of an adsorbate by finite differences in the DFT code, 7 runs (152 atoms): 805 to 2,860 s each on 16 vCPUs (AMD EPYC, Intel Xeon)."]}